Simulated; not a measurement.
{"formula": "Ba2CaAl2As4", "space_group": "C2/m", "property": "band gap", "method": {"name": "HSE06, without phonons or spin–orbit coupling, but for the values that name the coupling", "program": "dft"}, "notes": ["HSE06's band edges were sought on its k-mesh, at points where the ground state's bands lie at or near their edges, and where its own levels pointed to a narrower gap. So a place that symmetry doesn't fix is usually taken from those bands, and is only rough.", "Coordinates of k are in the reciprocal axes of the conventional cell."], "values": {"band_gap_eV": 0.84, "gap_type": "indirect", "valence_top_at": "near k = (1, 0.1, 0)", "conduction_bottom_at": "zone-boundary point k = (1, 0, 0)", "least_direct_gap_eV": 0.89, "least_direct_gap_at": "zone-boundary point k = (1, 0, 0)", "band_gap_with_spin_orbit_eV": 0.84}, "structure": {"cell": {"a": 15.914, "b": 4.129, "c": 7.767, "beta": 109.65}, "sites": [["Ba", "4i", 0.1235, 0, 0.5445], ["Ca", "2a", 0, 0, 0], ["Al", "4i", 0.3296, 0, 0.0231], ["As", "4i", 0.2106, 0, 0.181], ["As", "4i", 0.475, 0, 0.2502]], "relaxed_in": "r²SCAN+rVV10", "starting_structure": "a calculated one from the Alexandria database"}, "ground_state": {"method": "r²SCAN+rVV10", "program": "dft", "energy_above_hull_meV_per_atom": 5, "band_gap_eV": 0.57, "magnetic_order": "none"}, "notes_on_the_results": {"notes": ["At their nearest, the two edges' k-points lie 0.16 Å⁻¹ apart.", "Spin–orbit coupling doesn't change the gap in r²SCAN on this structure, and so is taken not to change HSE06's."], "on_the_method": {"known_error": "In our tests on 27 semiconductors to which it gave under 1 eV, HSE06 missed the measured gap by 0.2 eV on average."}}, "run_times": {"this_property": ["HSE06 single point with band energies (9 atoms, 80 k-points, bands at 3 k-points): 24 s on 16 vCPUs (AMD EPYC).", "r²SCAN single point, 2 runs (9 atoms): 9 s (48 k-points) and 16 s (160 k-points) on 4 vCPUs (AMD EPYC).", "r²SCAN single point with band energies (9 atoms, 96 k-points, bands at 178 k-points): 15 s on 16 vCPUs (AMD EPYC).", "r²SCAN single point with band energies, 2 runs (9 atoms, 96 k-points): 19 s (bands at 32 k-points) and 19 s (bands at 26 k-points) on 4 vCPUs (AMD EPYC).", "r²SCAN+SOC single point with band energies (9 atoms, 80 k-points, with a search for the band edges over many further k-points): 15 s on 16 vCPUs (AMD EPYC).", "Together these used 19 vCPU-minutes.", "Of these, the runs added for a study of the band edges with spin–orbit coupling (methods run: r²SCAN, r²SCAN+SOC) used 12 vCPU-minutes.", "A calculation may also rest on runs that weren't added for it."]}}